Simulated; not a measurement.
{"formula": "Cs2GdYS4", "space_group": "P-3m1", "property": "orbital make-up of the electronic states", "method": {"name": "r²SCAN+rVV10, with Löwdin's projections of the states", "program": "our DFT code", "known_error": "In our tests on 61 crystals, our DFT code and VASP agreed within 0.05 eV on a centre and 1 point on a share nine times in ten, but another choice of orbitals often changes a share by 10 to 60% of itself, and typically moves a centre by 0.1 eV, or by 0.3 for an early metal's d and 0.7 for a metal's p."}, "notes": ["Our DFT code projects the states on free atoms' orbitals, made orthogonal by Löwdin's method, and our own script averages over energy, so counts and shares are approximate.", "A shell's centre is the mean energy of the middle 80% of its filled states, over all its element's atoms, and its marks are the means around their 10% and 90% points. Its count includes its share of the bonds, so a formally empty shell has one too.", "r²SCAN puts Gd's filled 4f states about 3 eV too high, and its empty ones too low.", "Energies are from the valence-band top, and states are counted down to −12 eV, or −17 for Cs 5p, Gd 5d, Y 4d and S 3p. A shell may have gaps between its marks, so its centre is a mean and needn't be a level. Weight in a distant band can pull a mark far out, and the centre too.", "The shares of the highest filled and the lowest empty state are means over any states that are degenerate with them. Those within 0.3 eV can differ, since a flatter band nearby can outweigh that state.", "The rest of the states lies in shells that aren't named, such as most elements' outer s, or in no orbital, as between the atoms. Most metals' empty p shells aren't projected on, so their neighbours' counts and shares take in part of that weight.", "The empty d shell of Cs isn't projected on, so the other atoms' shares take in part of that weight.", "The d shells of Gd and Y are wide enough to take in part of the neighbours' states, so their weight in the filled states can be too high.", "These states are calculated without spin–orbit coupling, which would split Cs 5p and Gd 4f.", "The remaining notes are on the crystal's structure and ground state.", "The gap in r²SCAN+rVV10 is typically 20 to 30% too narrow, by our tests.", "r²SCAN+rVV10 can choose the wrong magnetic order, or give one to a crystal that really has none."], "values": {"filled_shells": {"Cs 5p": {"electrons_per_atom": 5.9, "centre_eV": -7.87, "lower_mark_eV": -8.5, "upper_mark_eV": -7.5}, "Gd 5d": {"electrons_per_atom": 1.8, "centre_eV": null, "lower_mark_eV": null, "upper_mark_eV": -1.0}, "Gd 4f": {"electrons_per_atom": 7.1, "centre_eV": -3.68, "lower_mark_eV": -3.7, "upper_mark_eV": -3.6}, "Y 4d": {"electrons_per_atom": 1.7, "centre_eV": null, "lower_mark_eV": null, "upper_mark_eV": -1.0}, "S 3p": {"electrons_per_atom": 4.9, "centre_eV": -1.29, "lower_mark_eV": -2.3, "upper_mark_eV": -0.4}}, "shares_within_0.3_eV_of_the_valence_band_top_percent": {"S 3p": 93, "Gd 4f": 2, "Gd 5d": 1, "Y 4d": 1, "the rest": 4}, "shares_within_0.3_eV_of_the_conduction_band_bottom_percent": {"Gd 5d": 38, "Y 4d": 23, "S 3p": 6, "Gd 4f": 2, "the rest": 31}, "shares_of_the_highest_filled_state_percent": {"S 3p": 94, "Gd 4f": 4, "the rest": 2}, "shares_of_the_lowest_empty_state_percent": {"Gd 5d": 36, "Y 4d": 27, "S 3p": 4, "the rest": 33}}, "structure": {"cell": {"a": 4.082, "c": 16.02}, "sites": [["Cs", "2d", "1/3", "2/3", 0.2508], ["Gd", "1a", 0, 0, 0], ["Y", "1b", 0, 0, 0.5], ["S", "2d", "1/3", "2/3", 0.5912], ["S", "2d", "1/3", "2/3", 0.907]], "relaxed_in": "r²SCAN+rVV10", "starting_structure": "a calculated one from the Open Quantum Materials Database"}, "ground_state": {"method": "r²SCAN+rVV10", "program": "our DFT code", "energy_above_hull_meV_per_atom": 0, "magnetic_order": "antiferromagnetic"}, "notes_on_the_results": {"notes": ["Part of Gd 5d lies far down, among the s bands, which pull its lower mark down to −11.1 eV, and can pull its centre too, which comes out at −2.74 eV, so neither is given as a value.", "Part of Y 4d lies far down, among the s bands, which pull its lower mark down to −11.0 eV, and can pull its centre too, which comes out at −2.68 eV, so neither is given as a value.", "The highest energy at which Cs 5p holds most of the states is −7.41 eV, and the next band begins 3.65 eV above that."]}, "run_times": {"this_property": ["Our DFT code, r²SCAN+rVV10 single point with density of states (16 atoms, 72 k-points, 448-point k-mesh for the density of states, spin-polarised): 99 s on 16 vCPUs (Intel Xeon)."]}}